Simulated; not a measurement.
{"formula": "SrInI2Br", "space_group": "Cmcm", "property": "band gap", "method": {"name": "HSE06, without phonons or spin–orbit coupling, but for the values that name the coupling", "program": "dft", "known_error": "In our tests on 31 oxides and halides of Zn, Cd, Ga, In, Ge, Sn or Sb, HSE06's gap was nearly always narrower than the measured one, by 0.55 eV on average."}, "notes": ["HSE06's band edges were sought on its k-mesh, at points where the ground state's bands lie at or near their edges, and where its own levels pointed to a narrower gap. So a place that symmetry doesn't fix is usually taken from those bands, and is only rough.", "The change that spin–orbit coupling makes to the gap is from HSE06 made self-consistent with it.", "Coordinates of k are in the reciprocal axes of the conventional cell."], "values": {"band_gap_eV": 3.5, "gap_type": "indirect", "valence_top_at": "Γ", "conduction_bottom_at": "zone-boundary point k = (0, 1, 0)", "least_direct_gap_eV": 3.79, "least_direct_gap_at": "near k = (0, 0.5, 0)", "band_gap_with_spin_orbit_eV": 3.39, "least_direct_gap_with_spin_orbit_eV": 3.69}, "structure": {"cell": {"a": 4.704, "b": 15.125, "c": 11.054}, "sites": [["Sr", "4a", 0, 0, 0], ["In", "4c", 0, 0.2716, 0.25], ["I", "8f", 0, 0.3565, 0.5583], ["Br", "4c", 0, 0.9189, 0.25]], "relaxed_in": "r²SCAN+rVV10", "starting_structure": "a calculated one from the Alexandria database"}, "ground_state": {"method": "r²SCAN+rVV10", "program": "dft", "energy_above_hull_meV_per_atom": 56, "band_gap_eV": 3.08, "band_gap_with_spin_orbit_eV": 2.97, "magnetic_order": "none"}, "run_times": {"this_property": ["HSE06 single point with band energies, 2 runs (10 atoms): 15 s (12 k-points, bands at 1 k-point) and 18 s (20 k-points, bands at 6 k-points) on 16 vCPUs (Intel Xeon).", "HSE06+SOC single point with band energies (10 atoms, 12 k-points, bands at 1 k-point): 69 s on 16 vCPUs (Intel Xeon).", "Together these used 27 vCPU-minutes."]}}